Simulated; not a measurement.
{"formula": "AgAlSnS4", "space_group": "I-4", "property": "Bader charges", "method": {"name": "r²SCAN, with Bader's analysis of the density", "program": "our DFT code", "known_error": "In our tests on over 100 crystals, our DFT code's and VASP's mean charges of an element differed by 0.01 e in the median, and by about 0.3 e at most, in perchlorates, where our DFT code's match a calculation with all the electrons."}, "notes": ["A Bader charge is not an oxidation state: in a salt it's usually smaller, and in an alloy it also counts how the atoms share the space.", "Our own script averages the atoms' charges, and gives any maximum of the density on a bond between two like atoms of a non-metal or metalloid to those atoms.", "The values leave out spin–orbit coupling.", "The remaining notes are on the crystal's structure and ground state.", "r²SCAN puts Cu's and Ag's filled d levels too high, so such a compound's gap is typically 0.6 to 1.1 eV too narrow, and can close."], "structure": {"cell": {"a": 5.787, "c": 10.107}, "sites": [["Ag", "2a", 0, 0, 0], ["Al", "2c", 0, 0.5, 0.25], ["Sn", "2b", 0, 0, 0.5], ["S", "8g", 0.2292, 0.2493, 0.3603]], "relaxed_in": "r²SCAN", "starting_structure": "a calculated one, made by putting other elements into a structure from the Materials Project or the Crystallography Open Database and relaxing it with the learned potential PET-OMat"}, "values": {"mean_charges_e": {"Ag": 0.45, "Al": 2.34, "Sn": 1.61, "S": -1.1}, "mean_basin_volumes_Å3": {"Ag": 22.1, "Al": 5.3, "Sn": 18.5, "S": 30.8}}, "ground_state": {"method": "r²SCAN", "program": "our DFT code", "energy_above_hull_meV_per_atom": 28, "magnetic_order": "none"}, "run_times": {"this_property": ["Our DFT code, r²SCAN single point with Bader charges (7 atoms, 245 k-points): 18 s on 4 vCPUs (AMD EPYC)."]}}